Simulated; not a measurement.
{"formula": "NaEu(C2O4)(SO3)·3H2O", "space_group": "P-1", "property": "electronic permittivity and Born charges", "method": {"name": "HSE06 perturbation theory, with the ions held, on the structure from r²SCAN+rVV10, in its magnetic order", "program": "dft", "known_error": "In our tests of HSE06 on 15 magnetic insulators, beside four in which it gave no value or didn't finish, the electronic permittivity was typically 6% from the measured one, and no crystal's mean error was much over 10%, except in two compounds of Eu, whose values were 20 and 51% too high, but no tested crystal was molecular or hydrogen-bonded."}, "notes": ["The indices and the reflectance, at normal incidence, hold well below the gap and above the vibrations, and the polarisability is by Clausius and Mossotti's relation. A single permittivity is a mean over directions, and the single index and the reflectance follow from the mean electronic permittivity. The principal indices are listed lowest first, and the birefringence is their spread.", "Tensors have x along a and y in the plane of a and b, and a Born tensor is that of the atom at its site's listed position, with a row for each direction of the field. An element's sites are numbered in the structure's order.", "The structure's stability wasn't tested in HSE06.", "The remaining notes are on the crystal's structure and ground state.", "r²SCAN puts Eu's filled 4f levels too high, which narrows the gap of a compound of divalent Eu or closes it, and its volume can be 5% too small. It also binds trivalent Eu too weakly, by about 0.6 eV for each Eu atom beyond its usual error, in our test against measurement.", "Beside the open 4f shell of trivalent Ce, Eu or Yb, the gap in r²SCAN+rVV10 usually opens at the 4f levels, and was 4 to 8 times too narrow in our tests on five oxides.", "r²SCAN+rVV10 can choose the wrong magnetic order, or give one to a crystal that really has none."], "caution": "Some of these results are doubtful; see the notes after them.", "structure": {"cell": {"a": 6.279, "b": 8.388, "c": 9.484, "alpha": 89.16, "beta": 72.04, "gamma": 69.47}, "sites": [["Na", "2i", 0.2387, 0.4653, 0.0651], ["Eu", "2i", 0.3748, 0.1283, 0.3378], ["H", "2i", 0.0425, 0.2078, 0.9594], ["H", "2i", 0.1152, 0.7162, 0.8754], ["H", "2i", 0.0734, 0.0287, 0.7517], ["H", "2i", 0.1568, 0.1806, 0.7154], ["H", "2i", 0.4254, 0.6925, 0.1959], ["H", "2i", 0.4946, 0.4926, 0.7515], ["C", "2i", 0.0047, 0.4702, 0.5766], ["C", "2i", 0.4709, 0.9197, 0.0232], ["S", "2i", 0.2617, 0.7678, 0.55], ["O", "2i", 0.0028, 0.6977, 0.9648], ["O", "2i", 0.0054, 0.8847, 0.6348], ["O", "2i", 0.11, 0.42, 0.3129], ["O", "2i", 0.1284, 0.3157, 0.577], ["O", "2i", 0.1712, 0.0848, 0.778], ["O", "2i", 0.3746, 0.7029, 0.6727], ["O", "2i", 0.3888, 0.8929, 0.4837], ["O", "2i", 0.4055, 0.9065, 0.1604], ["O", "2i", 0.4711, 0.5711, 0.1667], ["O", "2i", 0.4935, 0.8152, 0.9215]], "relaxed_in": "r²SCAN+rVV10", "starting_structure": "a measured one from the Crystallography Open Database"}, "values": {"electronic_permittivity": 2.55, "refractive_index": 1.6, "principal_refractive_indices": [1.565, 1.598, 1.63], "birefringence": 0.065, "reflectance_below_the_gap": 0.053, "electronic_polarisability_Å3_per_formula_unit": 18.0, "electronic_permittivity_tensor": [[2.45, 0.01, 0], [0.01, 2.59, 0.05], [0, 0.05, 2.62]], "born_charges_e": [{"site": "Na", "mean": 1.1, "tensor": [[1.01, 0.06, 0.01], [0.01, 1.14, -0.01], [-0.01, 0.01, 1.16]]}, {"site": "Eu", "mean": 4.05, "tensor": [[4.36, 0.15, 0.07], [-0.26, 3.82, 0.36], [0.01, 0.27, 3.97]]}, {"site": "H1", "mean": 0.56, "tensor": [[0.35, -0.06, 0.04], [-0.04, 0.41, 0.27], [0.09, 0.33, 0.9]]}, {"site": "H2", "mean": 0.5, "tensor": [[0.43, -0.04, -0.13], [0.01, 0.31, -0.09], [-0.14, -0.03, 0.75]]}, {"site": "H3", "mean": 0.52, "tensor": [[0.58, 0.2, 0.09], [0.3, 0.54, 0.19], [0.14, 0.22, 0.46]]}, {"site": "H4", "mean": 0.65, "tensor": [[0.32, -0.13, 0.06], [-0.04, 0.98, -0.5], [-0.03, -0.41, 0.65]]}, {"site": "H5", "mean": 0.58, "tensor": [[0.34, 0.13, -0.05], [0.13, 1.01, -0.1], [-0.1, -0.29, 0.37]]}, {"site": "H6", "mean": 0.56, "tensor": [[0.39, -0.1, 0.01], [-0.16, 0.82, -0.23], [-0.01, -0.22, 0.47]]}, {"site": "C1", "mean": 1.66, "tensor": [[0.63, -0.35, -0.07], [-0.45, 2.98, 1.03], [-0.08, 0.84, 1.37]]}, {"site": "C2", "mean": 1.65, "tensor": [[0.66, 0.3, 0.25], [0.31, 1.01, 0.34], [0.45, 0.49, 3.29]]}, {"site": "S", "mean": 2.43, "tensor": [[3.13, -0.54, -0.36], [-0.02, 2.15, -0.55], [-0.33, -0.49, 2.01]]}, {"site": "O1", "mean": -0.98, "tensor": [[-0.85, 0.12, 0.04], [0.07, -0.85, -0.07], [-0.01, -0.17, -1.24]]}, {"site": "O2", "mean": -1.68, "tensor": [[-2.65, 0.82, 0.85], [0.15, -1.22, -0.39], [0.37, -0.45, -1.17]]}, {"site": "O3", "mean": -1.44, "tensor": [[-0.75, 0.24, 0.14], [0.25, -2.07, -1.06], [0.06, -0.57, -1.52]]}, {"site": "O4", "mean": -1.54, "tensor": [[-0.77, 0.41, -0.02], [0.53, -2.68, -0.05], [0.11, -0.42, -1.17]]}, {"site": "O5", "mean": -1.15, "tensor": [[-0.99, 0.11, 0.04], [-0.03, -1.27, -0.1], [-0.01, -0.12, -1.19]]}, {"site": "O6", "mean": -1.63, "tensor": [[-1.99, -0.03, -0.68], [0.34, -1.34, 0.68], [-0.48, 0.29, -1.58]]}, {"site": "O7", "mean": -1.82, "tensor": [[-1.91, -0.76, 0.05], [-0.65, -2.13, 0.63], [0.44, 1.09, -1.42]]}, {"site": "O8", "mean": -1.52, "tensor": [[-0.68, -0.21, -0.14], [-0.24, -1.17, -0.16], [-0.09, 0.1, -2.72]]}, {"site": "O9", "mean": -1.03, "tensor": [[-0.85, -0.05, 0.05], [0.01, -1.36, 0.15], [0.13, 0.27, -0.88]]}, {"site": "O10", "mean": -1.45, "tensor": [[-0.76, -0.27, -0.24], [-0.23, -1.09, -0.31], [-0.52, -0.73, -2.5]]}]}, "ground_state": {"method": "r²SCAN+rVV10", "program": "dft", "energy_above_hull_meV_per_atom": 64, "magnetic_order": "ferromagnetic", "kind_of_order_is_decided_in_this_method": false}, "notes_on_the_results": {"notes": ["Where the gap without exact exchange is narrow or closed, as it is here, HSE06's electronic permittivity can be far off.", "The remaining notes are on the crystal's structure and ground state.", "Its Eu has a moment of about 6 μB, which marks it as trivalent, or nearly so. The real trivalent ion has no moment in its ground state, since its orbital moment, which is left out here, cancels its spin. r²SCAN+rVV10 also puts its one empty majority-spin 4f level at or just above the Fermi level, which closes any real gap or makes it far too narrow.", "The magnetic order is undecided, since the lowest states are too close to rank with confidence."]}, "run_times": {"this_property": ["HSE06 single point (42 atoms, 18 k-points, spin-polarised): 4.1 min on 16 vCPUs (Intel Xeon).", "HSE06 DFPT permittivity and Born charges with their ground state (42 atoms, 18 k-points, further k-points of its own for the field's response, spin-polarised): 27 min on 32 vCPUs (Intel Xeon).", "Together these used 15 vCPU-hours."]}}